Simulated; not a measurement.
{"title": "Selective deposition: binding and first reactions of RuCp₂ [bis(cyclopentadienyl)ruthenium] on amorphous Si₂N₂O with 1.7 NH₂, 3.4 OH and 3.4 NH per nm²", "notation": "A star marks what is bound to the surface. Cp is cyclopentadienyl.", "series": [{"series": "Selective deposition: RuCp₂ [bis(cyclopentadienyl)ruthenium] on each surface", "what_changes": "the surface"}, {"series": "Selective deposition: each precursor on amorphous Si₂N₂O with 1.7 NH₂, 3.4 OH and 3.4 NH per nm²", "what_changes": "the precursor"}], "method": {"slab": "The slab was cut from a glass that learned NEP potentials quenched from the melt, and that r²SCAN+rVV10 relaxed to zero stress. Its lower part is held, and the cut bonds there are capped with H. The learned PET-MAD-S 1.6 annealed both the glass and the slab's top, and r²SCAN+rVV10 then chose among several forms. For this record DFT relaxed all but the 43 held atoms of the slab's 115 (Si₃₅N₃₈H₂₄O₁₈), in a periodic cell of 10.92 by 10.79 Å at 90° (1.18 nm²) that is 32.5 Å high.", "dft": "Plane-wave PAW DFT, with a cutoff of 540 eV (around which the plane waves fade out), the Γ point alone, Gaussian smearing of 0.01 eV and a dipole correction. Each gas is one molecule in a box, at the same cutoff. Structures were converged on r²SCAN+rVV10's own forces, to 0.03 eV/Å unless a doubt says otherwise, by our optimiser, in which a learned potential only chooses the next point. Each energy is then a single point with a search for lower electronic states, magnetic ones included. The values in HSE06-D3(BJ), optB88-vdW, rev-vdW-DF2 and ωB97M-V are such single points on r²SCAN+rVV10's structures, and not those methods' own minima or saddles. The values on a finer k-mesh are single points on the same structures.", "search_for_poses": "Poses of the whole molecule were proposed by the learned potential PET-MAD-S 1.6.0 and another learned potential, from 240 starts and by brief heating. DFT relaxed 6 of the lowest. The bound state is the lowest that stayed whole, of those and of the reactions' own starts, and a lower one may exist.", "search_for_reactions": "The sorts of reaction were chosen by rule, from the molecule's groups and the face's sites. Each was searched with the potential PET-MAD (PET-MAD-S 1.6, learned from r²SCAN without spin), with D3(BJ) added, from many docked starts at a few sites of each kind and from the lowest poses, by climbing from half-made bonds and by driving them. A second search with a learned potential proposed further paths. DFT followed the likeliest paths of the likeliest sorts, going by their tops and by how firmly their products are held. A product is its own path's, and a lower one may lie at another site. A saddle has a negative curvature in DFT, and was followed down on both sides. No barrier was searched for between the gas, the bound state and a path's own start. A lower path, or another reaction altogether, may exist.", "warnings": "The optimiser's points go through the program's interface for dynamics, which can warn of a trajectory's energy whenever the search jumps to an unrelated structure. A real change of electronic state at a given structure shows against its single point, and is then listed as a doubt.", "states": "All of these are r²SCAN+rVV10's, unless a key names another method. An atom's number is its place in the cell, and a bonded neighbour is any atom within about 1.3 times the sum of the covalent radii, which at a saddle can be a mere contact. Energies count from the surface before the step, with any arriving gas far away. An imaginary wavenumber is from DFT's curvature along a direction that the optimiser's model gave, so its size is a lower limit. A slab's gap and edges are those of the whole thin slab at its k-points, surface states and underside included, so they aren't the material's own. Where a molecule has no bound empty level, its LUMO is a state of its box. The dipole is the whole cell's, and is positive where its positive end is on top. Lists of vibrations hold the other atoms still, and so can give a smaller imaginary one. Positions are those of the molecule and the atoms that hold it, with the vacuum along +z."}, "known_errors": ["This method's transition states missed our check against measurements: r²SCAN+rVV10 put 18 of 19, mostly of small molecules on silicon and metals, lower against the gas than experiments do, and was off by 0.38 eV on average (76% of their mean size, or 3.7 decades in a rate at 250 °C), and rev-vdW-DF2 by 0.30 eV (59%). A second check judged r²SCAN+rVV10's mean errors by pass marks that we fixed beforehand. Its measurements are mostly of small molecules, and its desorptions mostly of weakly bound ones, near 200 K. The 55 free-energy barriers to desorption from metals were 22% off, mostly too high, which passes, but is no better than guessing one value for all (rev-vdW-DF2 was 30% off, mostly too low, and misses). Without Au and Ag r²SCAN+rVV10's error is 32%, which would miss. The 31 on bare oxides and graphite were 18% off, which passes (rev-vdW-DF2 was 29% off, and misses). The 20 prefactors of desorption were 1.5 decades off, mostly too high, which only just passes, but is no better than guessing one value for all. The 16 free-energy barriers to a first reaction on metals were 26% off, mostly too low, which misses (rev-vdW-DF2 was 26% off, mostly too low, and misses). The 14 free-energy barriers to a layer's decomposition on metals were 51% off, mostly too high, which misses, and is no better than guessing one value for all (rev-vdW-DF2 was 50% off, and misses). The worst was four times too high, in a perfect layer that left its fragments no free site, and 3 more layers gave no value. The 10 chances that a precursor reacts at a collision were 4.2 decades off, too high in 8, which misses, and is no better than guessing one value for all (rev-vdW-DF2 was 4.0 decades off, too high in 8, and misses). About half of those references are our estimates from the dose that saturates a face, whereas the calculation is for its best site. The 12 chances that H₂ or CH₄ reacts at a collision with a metal were 1.6 decades off, too high in 12, which passes (rev-vdW-DF2 was 1.0 decades off, too high in 10, and passes). The 43 full layers' densities were 27% off, which misses. On metals the outcome was right for 42 of 43 molecules that react on heating, and 18 of 27 that leave whole, which misses. Another 5 of its slowest cases hadn't ended. No rate was checked for a precursor of Mo, Ru or Hf, on a native oxide, or for any precursor on a layer.", "In r²SCAN+rVV10, 39 bound states moved by 0.02 eV on average (1% of the binding), and by 0.2 eV at most. The tops of 34 fastest reactions moved by 0.11 eV (11% of the barrier): four were lower by 0.1 to 0.5 eV, and three were higher, the worst by 0.8 and 1.2 eV. Once a slower reaction's top fell by 0.5 eV, which made it the fastest. Both searches share their potentials and their rules for sites, so they can miss the same path.", "Outside the rates, energies are electronic ones, extrapolated to no smearing, with no zero-point, thermal or entropy terms and no spin–orbit coupling. They hold for this slab and coverage, and the slab's size wasn't varied for this case.", "The face is one ideal slab, without steps, defects or impurities other than any that its description names, and it carries one such molecule in each cell.", "These are calculated steps on ideal slabs, and no forecast of whether or where a film grows, even where the methods agree. A rule that we built on such steps called 22 of 50 published cases of selective deposition rightly (44%), where always saying “no selectivity” gets 25.", "The Si₂N₂O slab isn't in its lowest form. The values here count from the slab as it was prepared, unless they say otherwise."], "doubts": ["This is one patch of 1.2 nm² of one glass, whose sites differ from each other and from other patches'. Its top has tetrahedra that share an edge, which may be unusually reactive."], "binding": {"value": {"quantity": "adsorption energy, which is negative where it binds. With its sign turned it's the barrier to desorption, if none lies in the way of adsorption", "eV": {"r²SCAN+rVV10": -0.81, "HSE06-D3(BJ)": -0.85, "optB88-vdW": -0.9, "rev-vdW-DF2": -0.68, "ωB97M-V": -0.87, "r²SCAN+rVV10 on a finer k-mesh": -0.81}, "agreement": "The slab's 5 methods with dispersion agree on the sign, and span 0.22 eV, or 27% of r²SCAN+rVV10's value."}, "relaxed_poses_above_the_lowest_in_r²SCAN+rVV10_eV": "0.00, 0.00, 0.01, 0.04, 0.04, 0.14. These are the relaxations' own energies, before any search for a lower magnetic state.", "held_by": "no bond or hydrogen bond, going by distances", "shortest_distances_Å": {"its Ru to the face's H": 2.84}, "states": {"the surface alone": {"bonded_neighbours_Å": {"H105": "O104 0.96", "H115": "N113 1.01"}, "bader_charges_e": {"H105": 0.6, "H115": 0.4}, "gap_eV": {"r²SCAN+rVV10": 4.45, "HSE06-D3(BJ)": 5.21}, "band_edges_from_the_vacuum_eV": {"r²SCAN+rVV10": {"highest_filled": -5.58, "lowest_empty": -1.13}, "HSE06-D3(BJ)": {"highest_filled": -6.24, "lowest_empty": -1.03}}, "dipole_e_Å": -0.1}, "the free molecule": {"bonded_neighbours_Å": {"Ru116": "10 C at 2.18 to 2.18"}, "bader_charges_e": {"Ru116": 0.66}, "homo_lumo_gap_eV": {"r²SCAN+rVV10": 4.29, "HSE06-D3(BJ)": 5.16}}, "the bound molecule": {"bonded_neighbours_Å": {"H105": "O104 0.97", "H115": "N113 1.02", "Ru116": "10 C at 2.17 to 2.19"}, "bader_charges_e": {"H105": 0.6, "H115": 0.41, "Ru116": 0.64, "sum over the atoms from the gas": 0.04}, "gap_eV": {"r²SCAN+rVV10": 4.28, "HSE06-D3(BJ)": 5.11}, "dipole_e_Å": 0.18}}, "vibrations": {"method": "r²SCAN+rVV10, harmonic, with imaginary wavenumbers written as negative", "moving_atoms": "C10H10Ru", "zero_point_energy_less_the_reactants_eV": 0.04, "wavenumbers_per_cm": [3240, 3239, 3231, 3230, 3228, 3221, 3216, 3214, 3214, 3203, 1436, 1432, 1431, 1430, 1387, 1383, 1366, 1362, 1272, 1267, 1123, 1120, 1072, 1070, 1062, 1060, 1020, 1015, 1008, 1005, 918, 907, 902, 896, 868, 861, 850, 848, 840, 832, 825, 823, 819, 817, 610, 606, 601, 599, 454, 451, 395, 392, 385, 333, 164, 160, 93, 71, 60, 49, 45, 32, 21]}, "positions_Å": "O104 7.27 8.44 16.07; H105 6.85 9.03 16.70; N113 6.49 13.09 17.02; H115 6.30 12.24 17.54; Ru116 5.88 9.96 19.21; C117 7.99 10.19 18.66; C118 7.79 8.90 19.25; C119 7.32 9.09 20.58; C120 7.24 10.50 20.82; C121 7.65 11.17 19.64; H122 8.37 10.36 17.67; H123 7.95 7.95 18.75; H124 7.07 8.31 21.29; H125 6.92 10.96 21.74; H126 7.72 12.24 19.51; C127 4.35 8.83 18.15; C128 4.46 10.13 17.56; C129 4.13 11.10 18.55; C130 3.81 10.41 19.76; C131 3.95 9.01 19.51; H132 4.53 7.89 17.65; H133 4.73 10.31 16.53; H134 4.08 12.17 18.41; H135 3.51 10.86 20.69; H136 3.78 8.22 20.22"}, "reactions": [{"sort": "exchange of its C₅H₅ with the face's O–H", "equation": "O–H* + RuCp₂ → O–Ru(C₅H₅)* + CpH", "reacting_bonds": {"where_the_path's_search_began": "at an OH bonded to one Si, with that group's own hydrogen, from a start that also touches an OH bonded to one Si", "bonds_to_form": ["H110–C127", "Ru116–O109"], "bonds_to_break": ["O109–H110"], "pairs_that_the_search_drew_together": ["Ru116–O102"], "bonds_free_to_break_or_stay": ["Ru116–C127", "Ru116–C128", "Ru116–C129", "Ru116–C130", "Ru116–C131"]}, "outcome": "One saddle was found on the path.", "values": [{"quantity": "barrier, from the bound molecule to the highest saddle", "eV": {"r²SCAN+rVV10": 2.29, "HSE06-D3(BJ)": 2.5, "optB88-vdW": 2.12, "rev-vdW-DF2": 2.13, "ωB97M-V": 2.68, "r²SCAN+rVV10 on a finer k-mesh": 2.28}, "agreement": "The slab's 5 methods with dispersion span 0.56 eV, or 24% of r²SCAN+rVV10's value."}, {"quantity": "energy of the highest saddle, from the reactants apart", "eV": {"r²SCAN+rVV10": 1.47, "HSE06-D3(BJ)": 1.65, "optB88-vdW": 1.23, "rev-vdW-DF2": 1.45, "ωB97M-V": 1.81, "r²SCAN+rVV10 on a finer k-mesh": 1.47}, "agreement": "The slab's 5 methods with dispersion agree on the sign, and span 0.58 eV, or 39% of r²SCAN+rVV10's value."}, {"quantity": "reaction energy with all the products on the surface, from the reactants apart", "eV": {"r²SCAN+rVV10": 0.57, "HSE06-D3(BJ)": 0.77, "optB88-vdW": 0.36, "rev-vdW-DF2": 0.64, "ωB97M-V": 0.84, "r²SCAN+rVV10 on a finer k-mesh": 0.57}, "agreement": "The slab's 5 methods with dispersion agree on the sign, and span 0.48 eV, or 84% of r²SCAN+rVV10's value."}, {"quantity": "reaction energy with the by-product in the gas, from the reactants apart", "eV": {"r²SCAN+rVV10": 2.32, "HSE06-D3(BJ)": 2.32, "optB88-vdW": 2.0, "rev-vdW-DF2": 2.23, "ωB97M-V": 2.37, "r²SCAN+rVV10 on a finer k-mesh": 2.32}, "agreement": "The slab's 5 methods with dispersion agree on the sign, and span 0.37 eV, or 16% of r²SCAN+rVV10's value."}, {"quantity": "desorption energy of the by-product, which includes the surface's relaxation afterwards, with no barrier searched for", "eV": {"r²SCAN+rVV10": 1.75, "HSE06-D3(BJ)": 1.54, "optB88-vdW": 1.64, "rev-vdW-DF2": 1.6, "ωB97M-V": 1.52, "r²SCAN+rVV10 on a finer k-mesh": 1.75}, "agreement": "The slab's 5 methods with dispersion agree on the sign, and span 0.23 eV, or 13% of r²SCAN+rVV10's value."}], "states": [{"state": "the path's start", "is": "a minimum", "energy_eV": -0.54, "lengths_Å": {"H110–C127": 2.47, "Ru116–O109": 3.65, "O109–H110": 0.97, "Ru116–O102": 4.04, "Ru116–C127": 2.21, "Ru116–C128": 2.19, "Ru116–C129": 2.17, "Ru116–C130": 2.17, "Ru116–C131": 2.19}, "bonded_neighbours_Å": {"O102": "H103 0.97, Si73 1.64", "O109": "H110 0.97, Si80 1.61", "H110": "O109 0.97", "Ru116": "10 C at 2.17 to 2.21", "C127": "H132 1.08, C131 1.43, C128 1.43, Ru116 2.21", "C128": "H133 1.08, C129 1.43, C127 1.43, Ru116 2.19", "C129": "H134 1.08, C128 1.43, C130 1.43, Ru116 2.17", "C130": "H135 1.08, C131 1.43, C129 1.43, Ru116 2.17", "C131": "H136 1.08, C127 1.43, C130 1.43, Ru116 2.19"}, "bader_charges_e": {"O102": -1.48, "O109": -1.47, "H110": 0.61, "Ru116": 0.64, "C127": -0.11, "C128": -0.11, "C129": -0.11, "C130": -0.11, "C131": -0.11, "sum over the atoms from the gas": 0.04}, "gap_eV": {"r²SCAN+rVV10": 4.09, "HSE06-D3(BJ)": 4.89}, "dipole_e_Å": 0.19}, {"state": "the saddle", "is": "a saddle", "energy_eV": 1.47, "lengths_Å": {"H110–C127": 1.19, "Ru116–O109": 2.69, "O109–H110": 1.52, "Ru116–O102": 4.29, "Ru116–C127": 2.42, "Ru116–C128": 2.23, "Ru116–C129": 2.18, "Ru116–C130": 2.19, "Ru116–C131": 2.24}, "angles_deg": {"O109–H110–C127": 161, "Ru116–C127–H110": 74, "H110–O109–Ru116": 62, "C127–Ru116–O109": 63, "C128–Ru116–O109": 86, "C129–Ru116–O109": 122, "C130–Ru116–O109": 120, "C131–Ru116–O109": 83}, "imaginary_wavenumber_per_cm": 486, "bonded_neighbours_Å": {"O102": "H103 0.98, Si73 1.64", "O109": "Si80 1.57", "H110": "C127 1.19", "Ru116": "10 C at 2.12 to 2.42", "C127": "H132 1.10, H110 1.19, C128 1.48, C131 1.48, Ru116 2.42", "C128": "H133 1.08, C129 1.41, C127 1.48, Ru116 2.23", "C129": "H134 1.08, C128 1.41, C130 1.43, Ru116 2.18", "C130": "H135 1.08, C131 1.40, C129 1.43, Ru116 2.19", "C131": "H136 1.08, C130 1.40, C127 1.48, Ru116 2.24"}, "bader_charges_e": {"O102": -1.49, "O109": -1.53, "H110": 0.31, "Ru116": 0.81, "C127": -0.15, "C128": -0.12, "C129": -0.1, "C130": -0.1, "C131": -0.12}, "gap_eV": {"r²SCAN+rVV10": 2.37, "HSE06-D3(BJ)": 3.42}, "dipole_e_Å": 0.72}, {"state": "the path's end", "is": "a minimum", "energy_eV": 0.57, "lengths_Å": {"H110–C127": 1.09, "Ru116–O109": 2.11, "O109–H110": 2.23, "Ru116–O102": 4.08, "Ru116–C127": 2.74, "Ru116–C128": 2.23, "Ru116–C129": 2.15, "Ru116–C130": 2.16, "Ru116–C131": 2.26}, "bonded_neighbours_Å": {"O102": "H103 0.98, Si73 1.63", "O109": "Si80 1.57, Ru116 2.11", "H110": "C127 1.09", "Ru116": "O109 2.11, 9 C at 2.15 to 2.26", "C127": "H110 1.09, H132 1.10, C131 1.51, C128 1.51", "C128": "H133 1.08, C129 1.41, C127 1.51, Ru116 2.23", "C129": "H134 1.08, C128 1.41, C130 1.44, Ru116 2.15", "C130": "H135 1.08, C131 1.41, C129 1.44, Ru116 2.16", "C131": "H136 1.08, C130 1.41, C127 1.51, Ru116 2.26"}, "bader_charges_e": {"O102": -1.5, "O109": -1.49, "H110": 0.08, "Ru116": 0.94, "C127": 0.08, "C128": -0.1, "C129": -0.11, "C130": -0.11, "C131": -0.1}, "gap_eV": {"r²SCAN+rVV10": 2.92, "HSE06-D3(BJ)": 4.08}, "dipole_e_Å": 0.59}, {"state": "the surface after the step", "is": "a minimum", "lengths_Å": {"Ru116–O109": 1.92, "Ru116–O102": 5.02}, "bonded_neighbours_Å": {"O102": "H103 0.97, Si73 1.64", "O109": "Si80 1.60, Ru116 1.92", "Ru116": "O109 1.92, C119 2.08, C118 2.08, C120 2.12, C117 2.12, C121 2.16"}, "bader_charges_e": {"O102": -1.48, "O109": -1.44, "Ru116": 0.78}, "gap_eV": {"r²SCAN+rVV10": 2.37, "HSE06-D3(BJ)": 3.69}, "band_edges_from_the_vacuum_eV": {"r²SCAN+rVV10": {"highest_filled": -4.6, "lowest_empty": -2.23}, "HSE06-D3(BJ)": {"highest_filled": -5.35, "lowest_empty": -1.66}}, "dipole_e_Å": 0.29}, {"state": "the leaving gas", "is": "a molecule of C₅H₆", "lengths_Å": {"H110–C127": 1.1}, "bonded_neighbours_Å": {"H110": "C127 1.10", "C127": "H132 1.10, H110 1.10, C128 1.50, C131 1.50", "C128": "H133 1.08, C129 1.35, C127 1.50", "C129": "H134 1.08, C128 1.35, C130 1.46", "C130": "H135 1.08, C131 1.35, C129 1.46", "C131": "H136 1.08, C130 1.35, C127 1.50"}, "bader_charges_e": {"H110": 0.03, "C127": 0.02, "C128": -0.05, "C129": -0.04, "C130": -0.04, "C131": -0.05}, "homo_lumo_gap_eV": {"r²SCAN+rVV10": 4.15, "HSE06-D3(BJ)": 5.0}}], "vibrations_at_its_top": {"method": "r²SCAN+rVV10, harmonic, with imaginary wavenumbers written as negative", "moving_atoms": "C10H11ORu", "zero_point_energy_less_the_reactants_eV": -0.07, "wavenumbers_per_cm": [3257, 3236, 3228, 3221, 3214, 3212, 3203, 3202, 3195, 2988, 1729, 1461, 1443, 1430, 1416, 1406, 1375, 1372, 1350, 1302, 1284, 1276, 1123, 1120, 1103, 1077, 1069, 1066, 1057, 1017, 1008, 967, 965, 935, 934, 919, 908, 891, 868, 848, 846, 837, 834, 826, 820, 806, 795, 773, 599, 597, 587, 460, 421, 412, 357, 340, 334, 280, 242, 218, 151, 94, 87, 70, 50, 42, 27, 20, -490]}, "positions_Å": {"the saddle": "Si73 1.38 7.66 14.77; Si80 0.35 11.74 15.29; O102 0.51 8.50 15.87; H103 -0.01 9.20 15.43; O109 -0.34 11.93 16.69; H110 -1.54 11.18 17.23; Ru116 -0.25 11.06 19.23; C117 0.91 12.84 19.83; C118 1.60 12.25 18.73; C119 1.95 10.91 19.07; C120 1.48 10.66 20.40; C121 0.83 11.86 20.87; H122 0.53 13.84 19.86; H123 1.77 12.71 17.78; H124 2.48 10.21 18.44; H125 1.60 9.75 20.96; H126 0.40 12.00 21.85; C127 -2.23 10.52 17.95; C128 -2.47 11.27 19.21; C129 -2.05 10.50 20.31; C130 -1.42 9.31 19.82; C131 -1.45 9.35 18.41; H132 -3.07 10.31 17.26; H133 -2.96 12.23 19.26; H134 -2.17 10.76 21.35; H135 -0.98 8.54 20.43; H136 -1.01 8.62 17.75", "the surface after the step": "Si73 1.37 7.68 14.77; Si80 0.36 11.68 15.24; O102 0.49 8.48 15.90; H103 -0.13 9.11 15.52; O109 -0.48 11.79 16.60; Ru116 -0.69 12.75 18.24; C117 -0.58 14.64 19.20; C118 0.72 14.04 19.07; C119 0.69 12.80 19.79; C120 -0.62 12.65 20.35; C121 -1.39 13.79 20.00; H122 -0.89 15.57 18.75; H123 1.55 14.43 18.50; H124 1.50 12.09 19.87; H125 -0.97 11.79 20.91; H126 -2.43 13.95 20.24"}}, {"sort": "exchange of its C₅H₅ with the face's N–H", "equation": "N–H* + RuCp₂ → N–Ru(C₅H₅)* + CpH", "reacting_bonds": {"where_the_path's_search_began": "at an NH₂ bonded to one Si, with that group's own hydrogen", "bonds_to_form": ["H107–C121", "Ru116–N106"], "bonds_to_break": ["N106–H107"], "bonds_free_to_break_or_stay": ["Ru116–C117", "Ru116–C118", "Ru116–C119", "Ru116–C120", "Ru116–C121"]}, "outcome": "Two saddles were found on the path.", "values": [{"quantity": "barrier, from the bound molecule to the highest saddle", "eV": {"r²SCAN+rVV10": 2.4, "HSE06-D3(BJ)": 2.59, "optB88-vdW": 2.25, "rev-vdW-DF2": 2.29, "ωB97M-V": 2.83, "r²SCAN+rVV10 on a finer k-mesh": 2.4}, "agreement": "The slab's 5 methods with dispersion span 0.58 eV, or 24% of r²SCAN+rVV10's value."}, {"quantity": "energy of the highest saddle, from the reactants apart", "eV": {"r²SCAN+rVV10": 1.59, "HSE06-D3(BJ)": 1.73, "optB88-vdW": 1.36, "rev-vdW-DF2": 1.61, "ωB97M-V": 1.96, "r²SCAN+rVV10 on a finer k-mesh": 1.59}, "agreement": "The slab's 5 methods with dispersion agree on the sign, and span 0.60 eV, or 38% of r²SCAN+rVV10's value."}, {"quantity": "reaction energy with all the products on the surface, from the reactants apart", "eV": {"r²SCAN+rVV10": 0.89, "HSE06-D3(BJ)": 1.06, "optB88-vdW": 0.66, "rev-vdW-DF2": 0.92, "ωB97M-V": 1.14, "r²SCAN+rVV10 on a finer k-mesh": 0.9}, "agreement": "The slab's 5 methods with dispersion agree on the sign, and span 0.48 eV, or 54% of r²SCAN+rVV10's value."}, {"quantity": "reaction energy with the by-product in the gas, from the reactants apart", "eV": {"r²SCAN+rVV10": 2.68, "HSE06-D3(BJ)": 2.64, "optB88-vdW": 2.36, "rev-vdW-DF2": 2.6, "ωB97M-V": 2.68, "r²SCAN+rVV10 on a finer k-mesh": 2.68}, "agreement": "The slab's 5 methods with dispersion agree on the sign, and span 0.32 eV, or 12% of r²SCAN+rVV10's value."}, {"quantity": "desorption energy of the by-product, which includes the surface's relaxation afterwards, with no barrier searched for", "eV": {"r²SCAN+rVV10": 1.79, "HSE06-D3(BJ)": 1.59, "optB88-vdW": 1.71, "rev-vdW-DF2": 1.68, "ωB97M-V": 1.54, "r²SCAN+rVV10 on a finer k-mesh": 1.78}, "agreement": "The slab's 5 methods with dispersion agree on the sign, and span 0.25 eV, or 14% of r²SCAN+rVV10's value."}], "notes": ["Where two minima follow each other on the path, the saddle between them wasn't located. They can differ in conformation or in bonding."], "states": [{"state": "saddle 2", "is": "a saddle", "energy_eV": 1.59, "lengths_Å": {"H107–C121": 1.32, "Ru116–N106": 2.15, "N106–H107": 1.38, "Ru116–C117": 2.93, "Ru116–C118": 2.42, "Ru116–C119": 2.17, "Ru116–C120": 2.44, "Ru116–C121": 2.98}, "angles_deg": {"N106–H107–C121": 147, "Ru116–C121–H107": 61, "H107–N106–Ru116": 93, "C117–Ru116–N106": 73, "C118–Ru116–N106": 101, "C119–Ru116–N106": 109, "C120–Ru116–N106": 77, "C121–Ru116–N106": 58}, "imaginary_wavenumber_per_cm": 1114, "bonded_neighbours_Å": {"N106": "H108 1.02, Si76 1.71, Ru116 2.15", "H107": "C121 1.32", "Ru116": "8 C at 2.12 to 2.44, N106 2.15", "C117": "H122 1.08, C118 1.39, C121 1.44", "C118": "H123 1.08, C117 1.39, C119 1.44, Ru116 2.42", "C119": "H124 1.08, C120 1.41, C118 1.44, Ru116 2.17", "C120": "H125 1.08, C119 1.41, C121 1.48, Ru116 2.44", "C121": "H126 1.09, H107 1.32, C117 1.44, C120 1.48"}, "bader_charges_e": {"N106": -1.6, "H107": 0.32, "Ru116": 0.77, "C117": -0.07, "C118": -0.13, "C119": -0.11, "C120": -0.12, "C121": -0.15}, "gap_eV": {"r²SCAN+rVV10": 2.57, "HSE06-D3(BJ)": 3.64}, "dipole_e_Å": 0.06}, {"state": "the path's end", "is": "a minimum", "energy_eV": 0.89, "lengths_Å": {"H107–C121": 1.09, "Ru116–N106": 2.12, "N106–H107": 2.28, "Ru116–C117": 2.28, "Ru116–C118": 2.16, "Ru116–C119": 2.13, "Ru116–C120": 2.21, "Ru116–C121": 2.77}, "bonded_neighbours_Å": {"N106": "H108 1.02, Si76 1.66, Ru116 2.12", "H107": "C121 1.09", "Ru116": "N106 2.12, 9 C at 2.13 to 2.28", "C117": "H122 1.08, C118 1.41, C121 1.51, Ru116 2.28", "C118": "H123 1.08, C117 1.41, C119 1.43, Ru116 2.16", "C119": "H124 1.08, C120 1.42, C118 1.43, Ru116 2.13", "C120": "H125 1.08, C119 1.42, C121 1.51, Ru116 2.21", "C121": "H107 1.09, H126 1.10, C117 1.51, C120 1.51"}, "bader_charges_e": {"N106": -1.67, "H107": 0.06, "Ru116": 0.88, "C117": -0.12, "C118": -0.12, "C119": -0.12, "C120": -0.1, "C121": 0.07}, "gap_eV": {"r²SCAN+rVV10": 2.93, "HSE06-D3(BJ)": 4.0}, "dipole_e_Å": 0.51}, {"state": "the surface after the step", "is": "a minimum", "lengths_Å": {"Ru116–N106": 1.96}, "bonded_neighbours_Å": {"N106": "H108 1.02, Si76 1.69, Ru116 1.96", "Ru116": "N106 1.96, C128 2.07, C127 2.10, C129 2.11, C131 2.17, C130 2.17"}, "bader_charges_e": {"N106": -1.68, "Ru116": 0.71}, "gap_eV": {"r²SCAN+rVV10": 2.34, "HSE06-D3(BJ)": 3.51}, "band_edges_from_the_vacuum_eV": {"r²SCAN+rVV10": {"highest_filled": -4.55, "lowest_empty": -2.21}, "HSE06-D3(BJ)": {"highest_filled": -5.25, "lowest_empty": -1.73}}, "dipole_e_Å": 0.14}]}], "rates": {"about": "Rates are by transition-state theory, from each named method's energies on r²SCAN+rVV10's structures, with a value for each temperature. The spread is the range of the methods' logarithms. rev-vdW-DF2 and optB88-vdW are close kin, so their agreement shows little. Gases are ideal, with their translation, rigid rotation, symmetry number and spin. Calculated vibrations are r²SCAN+rVV10's harmonic ones, of the whole molecule and of the surface's light atoms that it engages. A small imaginary one counts as real, and any under 50 cm⁻¹ is raised to that. Estimated vibrations come from a rule of ours, which turns a gas's rigid motions into soft vibrations and is fitted to calculated ones, so their prefactors are only typical ones. On 919 calculated states, most of them outside that fit, it misses the free energy's thermal part by 12% on average (about 13-fold in a rate at 280 °C), and by far more with bulky ligands, so it's shifted to match a like calculated state where there is one. Every site is taken to cover 0.2 nm², to match the calculated one, to ignore its neighbours and to trap each molecule that strikes it while it's empty. Desorption follows from that by detailed balance. “At once” marks a constant over kT/h, about 10¹³ s⁻¹, where this theory fails and no spread is given. A reaction's rate is how fast an unreacted site is converted for good, if that were its only reaction. A product can fall back until its by-product leaves, or until a further step uses it up, which is assumed to take a second. Only the time that a site spends unreacted is counted, so a rate can exceed that step's. The rate includes the wait for a molecule, so it can't exceed the collisions, and methods that all reach that limit may still differ on the barrier. Tunnelling, other conformers and a weakly bound molecule's free gliding are left out, so the spread isn't the whole error. These are single steps on an ideal face, and not rates of growth.", "celsius": [150, 250, 350, 450], "gas_pressure_Pa": 10, "log10_collisions_with_a_site_per_second": [4.2, 4.2, 4.1, 4.1], "the_whole_molecule": {"vibrations": "calculated", "entropy_of_adsorption_J_per_mol_K_at_250_C_and_1_bar": -164, "desorption": {"log10_prefactor_per_second_at_250_C": 16.5, "arrhenius_activation_energy_eV_at_250_C": {"r²SCAN+rVV10": 0.69, "rev-vdW-DF2": 0.56, "optB88-vdW": 0.78, "HSE06-D3(BJ)": 0.73, "ωB97M-V": 0.75}, "log10_rate_constant_per_second": {"r²SCAN+rVV10": [8.2, 9.8, 10.9, 11.6], "rev-vdW-DF2": [9.8, 11.1, 12.0, 12.6], "optB88-vdW": [7.3, 9.1, 10.2, 11.1], "HSE06-D3(BJ)": [7.8, 9.5, 10.6, 11.4], "ωB97M-V": [7.6, 9.3, 10.5, 11.3], "spread": [2.5, 2.0, 1.8, 1.5]}}, "log10_share_of_sites_taken_if_it_did_not_react": {"r²SCAN+rVV10": [-4.0, -5.7, -6.8, -7.5], "rev-vdW-DF2": [-5.6, -6.9, -7.8, -8.5], "optB88-vdW": [-3.0, -4.9, -6.1, -7.0], "HSE06-D3(BJ)": [-3.5, -5.3, -6.4, -7.3], "ωB97M-V": [-3.4, -5.1, -6.3, -7.2], "spread": [2.6, 2.0, 1.7, 1.5]}}, "reactions": [{"equation": "O–H* + RuCp₂ → O–Ru(C₅H₅)* + CpH", "note": "By r²SCAN+rVV10 at 150 °C its product mostly falls back, so its rate rests on the assumed further step, and would be higher if that is quicker.", "vibrations": "calculated", "over_its_transition_state_from_the_bound_molecule": {"log10_prefactor_per_second_at_250_C": 12.4, "arrhenius_activation_energy_eV_at_250_C": {"r²SCAN+rVV10": 2.18, "rev-vdW-DF2": 2.03, "optB88-vdW": 2.02, "HSE06-D3(BJ)": 2.39, "ωB97M-V": 2.57}, "log10_rate_constant_per_second": {"r²SCAN+rVV10": [-13.5, -8.6, -5.2, -2.8], "rev-vdW-DF2": [-11.7, -7.1, -3.9, -1.7], "optB88-vdW": [-11.6, -7.0, -3.9, -1.6], "HSE06-D3(BJ)": [-16.1, -10.6, -6.9, -4.2], "ωB97M-V": [-18.2, -12.3, -8.4, -5.5], "spread": [6.6, 5.3, 4.5, 3.9]}}, "log10_reverse_rate_constant_per_second": {"r²SCAN+rVV10": [4.1, 5.9, 7.1, 8.0], "rev-vdW-DF2": [5.1, 6.7, 7.8, 8.6], "optB88-vdW": [4.5, 6.2, 7.4, 8.3], "HSE06-D3(BJ)": [4.4, 6.2, 7.4, 8.2], "ωB97M-V": [3.3, 5.3, 6.6, 7.6], "spread": [1.8, 1.4, 1.2, 1.0]}, "desorption_of_its_by_product": {"log10_prefactor_per_second_at_250_C": 18.9, "arrhenius_activation_energy_eV_at_250_C": {"r²SCAN+rVV10": 1.62, "rev-vdW-DF2": 1.47, "optB88-vdW": 1.51, "HSE06-D3(BJ)": 1.41, "ωB97M-V": 1.39}, "log10_rate_constant_per_second": {"r²SCAN+rVV10": [-0.4, 3.3, 5.8, 7.6], "rev-vdW-DF2": [1.4, 4.8, 7.0, 8.6], "optB88-vdW": [0.9, 4.4, 6.7, 8.3], "HSE06-D3(BJ)": [2.1, 5.3, 7.5, 9.0], "ωB97M-V": [2.3, 5.5, 7.6, 9.1], "spread": [2.7, 2.2, 1.8, 1.5]}}, "log10_rate_of_first_reaching_its_product_per_site_per_second": {"r²SCAN+rVV10": [-17.6, -14.2, -12.0, -10.3], "rev-vdW-DF2": [-17.3, -14.0, -11.8, -10.1], "optB88-vdW": [-14.6, -11.9, -10.0, -8.6], "HSE06-D3(BJ)": [-19.6, -15.9, -13.3, -11.5], "ωB97M-V": [-21.5, -17.5, -14.7, -12.6], "spread": [6.9, 5.6, 4.7, 4.0]}, "log10_rate_per_site_per_second_if_it_were_the_only_reaction": {"r²SCAN+rVV10": [-21.5, -16.8, -13.3, -10.9], "rev-vdW-DF2": [-20.9, -16.0, -12.6, -10.4], "optB88-vdW": [-18.1, -13.7, -10.8, -8.9], "HSE06-D3(BJ)": [-22.0, -16.8, -13.6, -11.6], "ωB97M-V": [-22.6, -17.7, -14.7, -12.6], "spread": [4.5, 4.0, 3.9, 3.7]}}, {"equation": "N–H* + RuCp₂ → N–Ru(C₅H₅)* + CpH", "note": "By r²SCAN+rVV10 at 150 °C its product mostly falls back, so its rate rests on the assumed further step, and would be higher if that is quicker.", "vibrations": "calculated and estimated", "over_its_transition_state_from_the_bound_molecule": {"log10_prefactor_per_second_at_250_C": 12.4, "log10_rate_constant_per_second": {"r²SCAN+rVV10": [-14.2, -9.1, -5.7, -3.2], "rev-vdW-DF2": [-12.9, -8.1, -4.8, -2.4], "optB88-vdW": [-12.5, -7.7, -4.5, -2.2], "HSE06-D3(BJ)": [-16.5, -10.9, -7.2, -4.5], "ωB97M-V": [-19.4, -13.3, -9.2, -6.2], "spread": [6.9, 5.6, 4.7, 4.0]}}, "log10_rate_per_site_per_second_if_it_were_the_only_reaction": {"r²SCAN+rVV10": [-25.4, -20.3, -16.2, -13.3], "rev-vdW-DF2": [-25.2, -19.5, -15.6, -12.7], "optB88-vdW": [-22.3, -17.2, -13.7, -11.1], "HSE06-D3(BJ)": [-25.8, -19.9, -15.9, -13.0], "ωB97M-V": [-26.3, -20.3, -16.3, -13.6], "spread": [4.0, 3.1, 2.6, 2.5]}}]}, "run_times": ["placing of the adsorbate's starts, by geometry alone: 5 s on 4 vCPUs (AMD EPYC).", "relaxations with a learned potential, and not DFT, 2 runs (136 atoms): 3 to 55 s each on one shared H100.", "anneals by molecular dynamics, and relaxations with a learned potential, and not DFT, 3 runs (125 to 136 atoms): 36 to 54 s each on one shared H100.", "search for poses with the learned potential PET-MAD-S 1.6.0 and D3 (136 atoms): 1,993 s on 16 vCPUs (AMD EPYC).", "r²SCAN+rVV10 relaxation, with the learned potential PET-MAD choosing the steps, 13 runs (115 to 136 atoms): 37 to 768 s each on 16 vCPUs (AMD EPYC, Intel Xeon).", "r²SCAN+rVV10 single point, with a search for lower electronic states, 19 runs (115 to 136 atoms): 49 to 557 s each on 16 vCPUs (AMD EPYC, Intel Xeon).", "r²SCAN+rVV10 relaxation of a molecule in the DFT code, with the learned potential PET-MAD choosing the steps, 3 runs (11 to 21 atoms): 24 to 32 s each on 8 vCPUs (AMD EPYC).", "r²SCAN+rVV10 single point of a molecule in the DFT code, with a search for lower electronic states, 6 runs (11 to 21 atoms): 37 to 63 s each on 8 vCPUs (AMD EPYC).", "search for the step's paths with the learned potential PET-MAD and D3(BJ), 2 runs (136 atoms): 9,335 to 10,423 s each on 16 vCPUs (Intel Xeon).", "first guesses at the step's saddles with the learned potential PET-MAD and D3(BJ), 2 runs (136 atoms): 629 to 643 s each on 16 vCPUs (AMD EPYC).", "searches for saddles and their ends with a learned potential, and not DFT, 6 runs (136 atoms): 33 to 505 s each on one shared H100.", "turning groups about their bonds, with no energies, 2 runs: 3 s each on 4 vCPUs (AMD EPYC).", "checks of the proposed structures with the learned potential PET-MAD and D3(BJ), 2 runs (136 atoms): 281 to 1,812 s each on 8 vCPUs (Intel Xeon).", "r²SCAN+rVV10 search for saddles and their ends in the DFT code, with the learned potential PET-MAD choosing the steps, 2 runs (136 atoms): 1,075 to 1,809 s each on 32 vCPUs (AMD EPYC).", "rev-vdW-DF2 single point of a molecule in the DFT code, with a search for lower electronic states, 3 runs (11 to 21 atoms): 22 to 25 s each on 8 vCPUs (AMD EPYC).", "optB88-vdW single point of a molecule in the DFT code, with a search for lower electronic states, 3 runs (11 to 21 atoms): 23 to 28 s each on 8 vCPUs (AMD EPYC).", "HSE06-D3(BJ) single point of a molecule in the DFT code, with a search for lower electronic states (21 atoms): 12 s on one H200.", "ωB97M-V single point of a molecule in the DFT code, with a search for lower electronic states (21 atoms): 16 s on one H200.", "HSE06-D3(BJ) single point of a molecule in the DFT code, with a search for lower electronic states, 2 runs (11 atoms): 27 to 30 s each on 8 vCPUs (AMD EPYC).", "ωB97M-V single point of a molecule in the DFT code, with a search for lower electronic states, 2 runs (11 atoms): 74 to 81 s each on 8 vCPUs (AMD EPYC, Intel Xeon).", "rev-vdW-DF2 single point, with a search for lower electronic states, 2 runs (115 to 136 atoms): 31 to 222 s each on 16 vCPUs (AMD EPYC, Intel Xeon).", "optB88-vdW single point, with a search for lower electronic states, 2 runs (115 to 136 atoms): 38 to 184 s each on 16 vCPUs (AMD EPYC, Intel Xeon).", "HSE06-D3(BJ) single point, with a search for lower electronic states, 2 runs (115 to 136 atoms): 363 to 400 s each on 16 vCPUs (Intel Xeon).", "ωB97M-V single point, with a search for lower electronic states, 2 runs (115 to 136 atoms): 1,805 to 2,353 s each on 16 vCPUs (Intel Xeon).", "rev-vdW-DF2 single points on 4 structures in the DFT code, with a search for lower electronic states (136 atoms): 237 s on 16 vCPUs (AMD EPYC).", "optB88-vdW single points on 4 structures in the DFT code, with a search for lower electronic states (136 atoms): 204 s on 16 vCPUs (AMD EPYC).", "HSE06-D3(BJ) single points on 4 structures in the DFT code, with a search for lower electronic states (136 atoms): 2,429 s on 16 vCPUs (Intel Xeon).", "ωB97M-V single points on 4 structures in the DFT code, with a search for lower electronic states (136 atoms): 11,094 s on 16 vCPUs (Intel Xeon).", "r²SCAN+rVV10 single points on 4 structures in the DFT code, with a search for lower electronic states (136 atoms): 1,778 s on 16 vCPUs (Intel Xeon).", "r²SCAN+rVV10 search for saddles and their ends in the DFT code, with the learned potential PET-MAD choosing the steps, 2 runs (136 atoms): 1,683 to 1,823 s each on 16 vCPUs (AMD EPYC).", "rev-vdW-DF2 single points on 5 structures in the DFT code, with a search for lower electronic states (136 atoms): 337 s on 16 vCPUs (AMD EPYC).", "optB88-vdW single points on 5 structures in the DFT code, with a search for lower electronic states (136 atoms): 1,019 s on 16 vCPUs (Intel Xeon).", "HSE06-D3(BJ) single points on 5 structures in the DFT code, with a search for lower electronic states (136 atoms): 3,232 s on 16 vCPUs (Intel Xeon).", "ωB97M-V single points on 5 structures in the DFT code, with a search for lower electronic states (136 atoms): 4,554 s on 16 vCPUs (AMD EPYC).", "r²SCAN+rVV10 single points on 5 structures in the DFT code, with a search for lower electronic states (136 atoms): 3,157 s on 16 vCPUs (Intel Xeon).", "r²SCAN+rVV10 force constants by finite differences in the DFT code, 8 runs (115 to 136 atoms): 294 to 2,845 s each on 16 vCPUs (AMD EPYC, Intel Xeon).", "r²SCAN+rVV10 force constants by finite differences in the DFT code, 2 runs (11 to 21 atoms): 254 to 819 s each on 8 vCPUs (AMD EPYC)."]}